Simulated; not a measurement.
{"formula": "RbHSO4", "space_group": "P2_1/c", "property": "refractive index and optical absorption", "method": {"name": "r²SCAN by independent particles, moved to HSE06's gap, without excitons, local fields, phonons or spin–orbit coupling", "program": "dft", "known_error": "In our tests on 54 crystals with direct gaps over 1.2 eV, it missed the refractive index measured below the gap by 3% on average, while Abbe numbers were about a quarter too high, and absorption near the edge was often only half the measured."}, "notes": ["The onsets share the error of HSE06's gap. In our tests on 19 crystals other than halides to which it gave over 6 eV, HSE06 missed the measured gap, mostly an edge of absorption, by 0.65 eV on average, and was usually too narrow.", "The remaining notes are on the crystal's structure and ground state.", "The gap in r²SCAN is typically 20 to 30% too narrow, by our tests."], "structure": {"cell": {"a": 7.435, "b": 7.801, "c": 7.492, "beta": 108.77}, "sites": [["Rb", "4e", 0.201, 0.1256, 0.1968], ["H", "4e", 0.3836, 0.6971, 0.932], ["S", "4e", 0.2505, 0.6242, 0.2077], ["O", "4e", 0.097, 0.7532, 0.6334], ["O", "4e", 0.2028, 0.0126, 0.816], ["O", "4e", 0.3302, 0.559, 0.0649], ["O", "4e", 0.4245, 0.7278, 0.3428]], "relaxed_in": "r²SCAN", "starting_structure": "a calculated one from the Materials Cloud three-dimensional crystals database, as copied in the data set Massive Atomic Diversity"}, "values": {"refractive_index_at_long_wavelengths": 1.52, "electronic_permittivity": 2.31, "refractive_index_at_589_nm": 1.53, "refractive_index_at_589_nm_by_polarisation": {"at 48° from a": 1.51, "along b": 1.53, "at 29° from c": 1.55}, "birefringence_at_long_wavelengths": 0.038, "birefringence_at_589_nm": 0.039, "abbe_number": 87, "onset_of_direct_absorption_at_1_per_μm_eV": 8.7, "onset_above_band_gap_eV": 1.29, "onset_of_direct_absorption_at_10_per_μm_eV": 9.55, "direct_absorption_at_589_nm_per_μm": 0, "efficiency_of_an_ideal_solar_cell_0.5_μm_thick_by_direct_absorption_percent": 0.0}, "measured": ["Measured: refractive index 1.473.", "Measured: refractive index 1.473 (at 589 nm, only one index listed)."], "ground_state": {"method": "r²SCAN", "program": "dft", "energy_above_hull_meV_per_atom": 0, "magnetic_order": "none"}, "notes_on_the_results": {"notes": ["Every transition is moved up by 1.14 eV, which makes the least direct gap 7.42 eV, as in HSE06. That is also its band gap.", "The transition across r²SCAN's least direct gap, at Γ, is forbidden or nearly so: its Kane energy 2|p|²/m is under 0.01 eV. The first transition at that point whose mean Kane energy is 1 eV or more lies 1.83 eV higher.", "Direct absorption that is under 1 per μm, but can still matter in a thick piece, begins at the least direct gap of 7.42 eV.", "Some polarisation reaches 1 per μm at 8.54 eV, and at 9.12 eV all of them do, a spread of 0.58 eV. The first polarisation lies along b and the last perpendicular to the bc plane, 90° apart.", "Up to 14 eV, the mean ε₂, smoothed, has peaks of 2.8 at 11.1 eV and 2.9 at 11.7 eV."]}, "run_times": {"this_property": ["HSE06 single point with band energies (28 atoms, 20 k-points, bands at 7 k-points): 43 s on 16 vCPUs (AMD EPYC).", "r²SCAN single point with independent-particle optics, 2 runs (28 atoms, 40 k-points): 29 s (1 k-point for the optics, 59 empty bands) and 9.8 min (93 empty bands) on 4 vCPUs (AMD EPYC).", "Together these used 53 vCPU-minutes."]}}